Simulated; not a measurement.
{"material": "amorphous SiO₂/largely crystalline HfO₂ with an oxide layer of 50% Ag and 50% V", "family": "dipole layers between amorphous silica and largely crystalline hafnia", "design": {"dopant": "Ag", "codopant": "V", "share": 50}, "added_cations_1e14_per_cm2": {"Ag": 3.63, "V": 3.63}, "method": "Learned potentials made this structure. NEP89 quenched the two films, and PET-MAD relaxed them, and then, with every mass set to 25 u, melted the middle of the stack at 5000 K, held it at 3200 K for 4.5 ps, cooled it to 1400 K in 9 ps and then to 100 K, and relaxed it. r²SCAN at 500 eV (PAW, Γ point, dipole correction) then relaxed it for up to 12 steps, towards 0.12 eV/Å. Atoms tagged 0 stayed where the potentials put them, and those tagged 2 moved as one body. The undoped stacks' and crystalline oxides' values were calculated beforehand in the DFT code, with the same PAW files. A threshold shift is the vacuum step of a blank, which is the same stack with a layer of HfO₂, less this stack's.", "check_against_measurements": "This method missed its check: for six elements, differences between mean shifts were 0.32 V off, where 0.25 was allowed and predicting no change gives 0.44. That supports a large change's direction, and not its size. The other quantities are unchecked. No measured shift was compared for Ag. No measured shift was compared for V.", "limits": "There is no silicon channel, gate metal or fixed charge, and the layer was put at the interface by hand. The potentials have no explicit long-range electrostatics. PET-MAD's energies favour large dipoles more than r²SCAN's do, so it probably exaggerates differences between layers. The slab's free faces can set its gap. The melt's height is fixed by an assumed volume for each oxide, which the added thickness mostly repeats.", "note": "This is one small glass. Its step scatters from glass to glass by 0.6 to 1.2 V, depending on the layer, so only the mean of many is a prediction. A state's shares are as the DFT code divides it among the atoms, and another division would give other shares.", "zero_of_the_shifts": "The blank only adds HfO₂ to HfO₂, which should shift nothing, yet its vacuum step lies 0.26 ± 0.05 V from that of the stack with no layer, for an unknown cause. So the zero of these shifts is unsure by about that much, and those from the blank were mostly more negative than the measured ones.", "threshold_shift_of_all_cells_V": {"mean": -0.588, "standard_error": 0.077, "cells": 123, "mean_from_the_stack_with_no_layer": -0.32}, "r2SCAN": {"vacuum_step_hafnia_less_silica_eV": -0.568, "slab_gap_eV": 1.612, "highest_filled_state_shares": {"O": 0.39, "Si": 0.03, "Hf": 0.0, "Ag": 0.57, "V": 0.01}, "lowest_empty_state_shares": {"O": 0.26, "Si": 0.01, "Hf": 0.0, "Ag": 0.01, "V": 0.71}, "threshold_shift_V": -1.04, "largest_force_left_eV_per_angstrom": 0.117, "dopants": {"Ag": {"effective_coordination_number": 3.87, "oxygen_bond_angstrom": 2.378, "share_of_its_oxygens_on_Si": 0.54, "share_of_its_oxygens_on_Hf": 0.31}, "V": {"effective_coordination_number": 3.76, "oxygen_bond_angstrom": 1.714, "share_of_its_oxygens_on_Si": 0.19, "share_of_its_oxygens_on_Hf": 0.56}}, "Si_O_Si_bridges": 43, "oxygens_on_one_Si": 9, "O_O_bonds": 0}, "structure_from_the_learned_potentials": {"cell_angstrom": [10.5, 10.5, 29.0], "elements": "O O O Si O Si O Si O O O Si Si O Si O Si O O Si O O O Si Si O O O Si Si O Si O Si O Si O Si O Si O O Si O Si O O O O Si O O O O O O O O O O Si O Si O Si O O O O O Si O Hf Hf O Hf O O O O O O Hf O Hf Hf O Hf O Hf O O O O O Hf Hf Hf O O Hf O Hf O O O O Hf Hf O O O Hf O O O Hf O O Hf O O O Hf O O O O O O Hf O Hf O O O Hf O O Hf O O Hf O Ag O V V O V O O Ag O O O O Ag O V O O Ag O", "tags": "11101001101000111110100100000011100101010110010010110101001111001000111022211212212212111122111211121212112121212212112221222121211121221212122111111111111111111111", "positions_angstrom": [[2.531, 5.963, 9.92], [3.04, 1.042, 12.028], [4.344, 0.552, 9.796], [3.048, 6.274, 8.462], [5.56, 5.768, 9.888], [3.704, 4.766, 5.997], [3.866, 1.414, 7.507], [2.897, 1.028, 10.414], [5.678, 9.116, 14.621], [5.513, 8.206, 5.382], [9.073, 4.855, 12.398], [8.765, 9.824, 6.315], [5.03, 0.634, 8.324], [2.208, 0.648, 5.558], [6.419, 10.25, 13.731], [9.488, 0.065, 12.073], [5.644, 7.167, 9.026], [8.064, 7.421, 12.147], [8.536, 1.305, 9.782], [8.962, 6.721, 6.506], [3.872, 5.005, 11.901], [8.94, 5.704, 7.786], [10.147, 10.12, 5.47], [2.369, 5.62, 11.504], [7.987, 1.631, 8.301], [7.657, 6.452, 5.535], [0.04, 3.918, 8.943], [5.44, 9.821, 7.432], [5.764, 9.775, 5.825], [8.961, 4.293, 8.582], [6.662, 9.573, 12.271], [6.673, 8.106, 11.629], [2.258, 2.414, 9.833], [3.611, 1.467, 5.907], [2.461, 5.691, 5.394], [5.308, 5.576, 11.492], [8.666, 0.412, 7.504], [4.33, 9.526, 15.455], [1.766, 6.825, 7.641], [0.934, 9.426, 9.109], [6.324, 6.992, 7.579], [8.128, 4.327, 9.977], [3.691, 0.937, 13.504], [6.371, 1.542, 8.374], [6.106, 6.777, 5.974], [3.265, 10.065, 14.291], [8.414, 3.063, 7.652], [5.112, 5.533, 5.571], [1.867, 10.314, 10.03], [1.471, 6.856, 6.032], [6.447, 8.205, 10.003], [10.493, 8.399, 9.722], [4.819, 0.511, 5.23], [3.316, 2.197, 14.439], [8.879, 8.308, 6.911], [6.455, 4.514, 12.019], [3.632, 4.993, 7.617], [3.628, 3.132, 5.584], [1.956, 6.81, 12.455], [0.018, 2.255, 11.066], [9.167, 1.393, 11.28], [5.538, 7.05, 12.155], [1.202, 9.896, 5.977], [1.726, 8.403, 5.497], [7.952, 4.009, 11.556], [1.096, 9.805, 7.581], [4.09, 7.516, 8.66], [7.354, 10.024, 5.498], [8.088, 2.462, 11.995], [1.324, 4.378, 11.371], [0.909, 3.299, 10.242], [10.402, 6.494, 5.764], [3.931, 9.403, 23.336], [9.188, 9.398, 23.348], [5.078, 0.65, 23.77], [3.03, 9.445, 19.663], [1.461, 4.026, 20.106], [0.152, 2.398, 21.951], [1.38, 7.658, 19.973], [5.403, 5.902, 21.951], [5.074, 4.153, 23.765], [1.334, 2.29, 18.197], [3.927, 5.9, 23.335], [7.934, 2.399, 21.765], [5.402, 0.705, 18.25], [1.269, 0.65, 22.233], [0.692, 7.748, 16.827], [8.289, 1.074, 16.408], [5.069, 3.906, 16.045], [7.85, 5.85, 19.583], [0.155, 9.4, 21.953], [7.929, 5.902, 21.764], [9.853, 9.063, 18.806], [7.373, 10.316, 17.733], [4.023, 4.062, 19.78], [1.264, 7.649, 22.229], [5.405, 4.189, 18.251], [2.789, 2.367, 19.647], [7.227, 7.746, 20.105], [2.638, 0.655, 23.709], [0.32, 0.445, 18.38], [10.331, 7.645, 23.763], [0.184, 3.957, 18.309], [5.074, 7.651, 23.766], [9.288, 2.261, 17.866], [4.919, 9.278, 18.585], [7.892, 0.651, 23.726], [4.766, 7.395, 17.876], [3.928, 2.4, 23.338], [6.727, 0.67, 20.097], [2.677, 5.897, 21.746], [10.077, 4.542, 16.366], [1.265, 4.148, 22.231], [2.683, 9.411, 21.748], [6.692, 4.121, 20.026], [5.409, 9.403, 21.956], [8.067, 2.395, 19.582], [4.706, 0.332, 16.355], [2.634, 4.152, 23.704], [9.186, 2.396, 23.348], [0.149, 5.897, 21.948], [9.293, 6.603, 18.447], [7.889, 7.651, 23.721], [6.519, 4.151, 22.247], [10.331, 4.147, 23.765], [9.29, 0.739, 19.846], [2.681, 2.398, 21.747], [1.529, 0.637, 20.167], [2.635, 7.652, 23.698], [3.829, 5.62, 17.842], [8.044, 9.589, 19.623], [2.407, 3.906, 16.233], [9.183, 5.896, 23.347], [4.048, 0.772, 19.787], [7.888, 4.15, 23.721], [7.938, 9.408, 21.765], [2.705, 5.735, 19.593], [10.335, 0.648, 23.768], [3.815, 7.458, 19.648], [6.523, 0.652, 22.25], [9.232, 4.143, 19.681], [5.408, 2.401, 21.957], [6.518, 7.652, 22.248], [1.168, 5.733, 18.305], [10.161, 10.385, 14.144], [3.884, 8.168, 16.196], [0.283, 7.499, 18.362], [8.767, 6.314, 13.337], [4.012, 2.415, 17.82], [3.647, 2.938, 16.06], [8.096, 2.915, 15.38], [7.655, 4.608, 17.414], [1.852, 7.288, 14.746], [7.906, 5.743, 14.761], [1.948, 9.785, 18.085], [10.052, 0.256, 16.395], [5.335, 0.957, 13.384], [6.187, 3.104, 14.062], [6.615, 2.371, 18.058], [8.453, 4.485, 15.975], [7.619, 0.349, 14.601], [10.104, 6.99, 13.891], [0.417, 8.514, 12.027], [6.229, 6.149, 18.35]]}, "structure_after_r2SCAN": {"cell_angstrom": [10.5, 10.5, 29.0], "elements": "O O O Si O Si O Si O O O Si Si O Si O Si O O Si O O O Si Si O O O Si Si O Si O Si O Si O Si O Si O O Si O Si O O O O Si O O O O O O O O O O Si O Si O Si O O O O O Si O Hf Hf O Hf O O O O O O Hf O Hf Hf O Hf O Hf O O O O O Hf Hf Hf O O Hf O Hf O O O O Hf Hf O O O Hf O O O Hf O O Hf O O O Hf O O O O O O Hf O Hf O O O Hf O O Hf O O Hf O Ag O V V O V O O Ag O O O O Ag O V O O Ag O", "tags": "11101001101000111110100100000011100101010110010010110101001111001000111022211212212212111122111211121212112121212212112221222121211121221212122111111111111111111111", "positions_angstrom": [[2.53, 5.966, 9.92], [2.745, 1.29, 11.818], [4.307, 0.55, 9.776], [3.048, 6.274, 8.462], [5.559, 5.772, 9.847], [3.704, 4.766, 5.997], [3.866, 1.414, 7.507], [2.808, 1.035, 10.241], [5.126, 9.253, 14.389], [5.513, 8.206, 5.382], [9.001, 5.045, 12.354], [8.765, 9.824, 6.315], [5.03, 0.634, 8.324], [2.208, 0.648, 5.558], [5.93, 10.379, 13.545], [9.383, 0.048, 12.019], [5.634, 7.175, 9.006], [8.003, 7.703, 12.074], [8.488, 1.338, 9.79], [8.962, 6.721, 6.506], [3.879, 5.004, 11.889], [8.94, 5.704, 7.786], [10.147, 10.12, 5.47], [2.346, 5.557, 11.487], [7.987, 1.631, 8.301], [7.657, 6.452, 5.535], [0.04, 3.918, 8.943], [5.44, 9.821, 7.432], [5.764, 9.775, 5.825], [8.961, 4.293, 8.582], [6.298, 9.699, 12.12], [6.551, 8.227, 11.554], [2.174, 2.361, 9.54], [3.611, 1.467, 5.907], [2.461, 5.691, 5.394], [5.299, 5.6, 11.447], [8.666, 0.412, 7.504], [3.742, 9.669, 15.162], [1.766, 6.825, 7.641], [0.89, 9.368, 9.09], [6.324, 6.992, 7.579], [8.125, 4.352, 9.965], [3.242, 1.133, 13.324], [6.371, 1.542, 8.374], [6.106, 6.777, 5.974], [2.727, 10.233, 13.983], [8.414, 3.063, 7.652], [5.112, 5.533, 5.571], [1.867, 10.226, 9.986], [1.471, 6.856, 6.032], [6.405, 8.263, 9.928], [10.404, 8.376, 9.688], [4.819, 0.511, 5.23], [2.794, 2.397, 14.215], [8.879, 8.308, 6.911], [6.432, 4.534, 11.967], [3.632, 4.993, 7.617], [3.628, 3.132, 5.584], [1.836, 6.684, 12.46], [0.052, 2.167, 10.992], [9.149, 1.416, 11.271], [5.505, 7.084, 12.083], [1.202, 9.896, 5.977], [1.726, 8.403, 5.497], [7.957, 4.075, 11.553], [1.096, 9.805, 7.581], [4.09, 7.516, 8.66], [7.354, 10.024, 5.498], [8.171, 2.549, 12.006], [1.406, 4.244, 11.316], [0.912, 3.233, 10.167], [10.402, 6.494, 5.764], [3.117, 9.7, 23.041], [8.374, 9.695, 23.053], [4.264, 0.947, 23.475], [2.284, 9.753, 19.387], [0.668, 4.329, 19.819], [-0.662, 2.695, 21.656], [0.591, 7.933, 19.682], [4.59, 6.199, 21.656], [4.26, 4.45, 23.47], [0.554, 2.613, 17.9], [3.113, 6.197, 23.04], [7.12, 2.695, 21.47], [4.645, 0.988, 17.923], [0.455, 0.947, 21.938], [-0.083, 8.06, 16.572], [7.637, 1.333, 16.131], [4.387, 4.312, 15.763], [7.083, 6.139, 19.31], [-0.659, 9.697, 21.658], [7.115, 6.199, 21.469], [9.073, 9.352, 18.546], [6.649, 10.644, 17.458], [3.231, 4.345, 19.468], [0.45, 7.946, 21.934], [4.639, 4.49, 17.965], [2.004, 2.68, 19.342], [6.422, 8.04, 19.794], [1.824, 0.952, 23.414], [-0.433, 0.733, 18.16], [9.517, 7.942, 23.468], [-0.625, 4.252, 18.083], [4.26, 7.948, 23.472], [8.502, 2.55, 17.634], [4.185, 9.57, 18.358], [7.078, 0.948, 23.432], [4.057, 7.685, 17.666], [3.114, 2.697, 23.043], [5.935, 0.96, 19.802], [1.863, 6.194, 21.451], [9.417, 4.728, 16.091], [0.451, 4.445, 21.936], [1.869, 9.708, 21.453], [5.898, 4.424, 19.735], [4.595, 9.7, 21.661], [7.26, 2.68, 19.316], [4.085, 0.472, 16.064], [1.82, 4.448, 23.409], [8.372, 2.693, 23.053], [-0.665, 6.194, 21.653], [8.51, 6.872, 18.158], [7.075, 7.948, 23.426], [5.705, 4.448, 21.952], [9.517, 4.444, 23.47], [8.508, 1.028, 19.604], [1.867, 2.695, 21.452], [0.765, 0.944, 19.884], [1.821, 7.949, 23.404], [3.057, 5.945, 17.567], [7.266, 9.886, 19.341], [1.713, 4.413, 15.671], [8.369, 6.193, 23.052], [3.269, 1.107, 19.429], [7.074, 4.446, 23.426], [7.124, 9.705, 21.47], [1.91, 6.051, 19.298], [9.521, 0.944, 23.473], [3.046, 7.753, 19.397], [5.709, 0.948, 21.955], [8.43, 4.431, 19.457], [4.594, 2.697, 21.662], [5.704, 7.948, 21.953], [0.387, 6.021, 18.01], [9.817, 10.435, 14.105], [3.249, 8.34, 15.914], [-0.506, 7.792, 18.088], [8.61, 6.522, 13.24], [3.18, 2.751, 17.407], [2.939, 3.391, 15.716], [7.396, 3.144, 15.079], [6.967, 4.884, 17.107], [1.556, 6.785, 14.849], [7.48, 6.027, 14.481], [1.199, 10.065, 17.824], [9.408, 0.556, 16.189], [4.886, 1.119, 13.234], [5.453, 3.39, 13.853], [5.79, 2.692, 17.804], [7.796, 4.706, 15.696], [7.141, 0.457, 14.387], [9.915, 7.164, 13.915], [0.396, 8.47, 12.031], [5.491, 6.401, 18.047]]}, "run_times": ["melt and quench of 2 cells with the learned potential PET-MAD, 64 runs (164 atoms): 2,254 to 5,257 s each on 4 vCPUs (AMD EPYC, Intel Xeon).", "r²SCAN relaxation, 126 runs (164 atoms): 85 to 1,202 s each on 16 vCPUs (AMD EPYC, Intel Xeon).", "HSE06 single point, 4 runs (164 atoms): 884 to 1,703 s each on 16 vCPUs (Intel Xeon)."]}